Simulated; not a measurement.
{"formula": "CaGeO3", "space_group": "P-1", "property": "electric field gradients and quadrupole couplings", "method": {"name": "r²SCAN", "program": "dft", "known_error": "In our tests on 74 crystals, 83 quadrupole couplings of various elements lay typically 10% from the measured ones, and within 25% four times in five, though small ones can be far off."}, "notes": ["The gradients are for atoms at rest. Vzz is the tensor's principal value of largest size. A coupling is the size of eQVzz/h, for the isotope's tabulated quadrupole moment Q (Stone, IAEA, INDC(NDS)-0833, 2021). A site's number counts its element's sites in the structure's order.", "The remaining notes are on the crystal's structure and ground state.", "A real form can lie above another if it is made at high pressure or temperature. DFT can also misrank two forms, as r²SCAN puts rutile above anatase, and hcp Co above bcc.", "The gap in r²SCAN is typically 20 to 30% too narrow, by our tests."], "caution": "Some of these results are doubtful; see the notes after them.", "structure": {"cell": {"a": 7.301, "b": 7.543, "c": 8.135, "alpha": 103.48, "beta": 94.7, "gamma": 90.12}, "sites": [["Ca", "2i", 0.0305, 0.2536, 0.0123], ["Ca", "2i", 0.2586, 0.9269, 0.7078], ["Ca", "2i", 0.2614, 0.4261, 0.7085], ["Ge", "2i", 0.222, 0.5558, 0.3223], ["Ge", "2i", 0.225, 0.1063, 0.3184], ["Ge", "2i", 0.4464, 0.7739, 0.0947], ["O", "2i", 0.0259, 0.5736, 0.192], ["O", "2i", 0.0278, 0.0238, 0.1884], ["O", "2i", 0.2252, 0.6373, 0.538], ["O", "2i", 0.2306, 0.1268, 0.5321], ["O", "2i", 0.2589, 0.3197, 0.2707], ["O", "2i", 0.289, 0.7257, 0.9195], ["O", "2i", 0.3167, 0.2291, 0.9039], ["O", "2i", 0.4185, 0.6295, 0.2387], ["O", "2i", 0.421, 0.9971, 0.2261]], "relaxed_in": "r²SCAN", "starting_structure": "a measured one from the Crystallography Open Database"}, "values": {"sites": {"Ca1": {"Vzz_1e21_V_per_m2": 0.59, "asymmetry": 0.18, "isotope": "43Ca", "quadrupole_coupling_size_MHz": 0.585, "highest_NQR_line_MHz": 0.125}, "Ca2": {"Vzz_1e21_V_per_m2": -2.12, "asymmetry": 0.63, "isotope": "43Ca", "quadrupole_coupling_size_MHz": 2.09, "highest_NQR_line_MHz": 0.43}, "Ca3": {"Vzz_1e21_V_per_m2": -2.33, "asymmetry": 0.86, "isotope": "43Ca", "quadrupole_coupling_size_MHz": 2.3, "highest_NQR_line_MHz": 0.454}, "Ge1": {"Vzz_1e21_V_per_m2": -9.48, "asymmetry": 0.52, "isotope": "73Ge", "quadrupole_coupling_size_MHz": 44.9, "highest_NQR_line_MHz": 7.32}, "Ge2": {"Vzz_1e21_V_per_m2": -10.7, "asymmetry": 0.54, "isotope": "73Ge", "quadrupole_coupling_size_MHz": 50.5, "highest_NQR_line_MHz": 8.22}, "Ge3": {"Vzz_1e21_V_per_m2": -12.2, "asymmetry": 0.47, "isotope": "73Ge", "quadrupole_coupling_size_MHz": 57.7, "highest_NQR_line_MHz": 9.43}, "O1": {"Vzz_1e21_V_per_m2": 9.04, "asymmetry": 0.09, "Vzz_axis": "towards a neighbouring Ge", "isotope": "17O", "quadrupole_coupling_size_MHz": 5.6, "highest_NQR_line_MHz": 1.68}, "O2": {"Vzz_1e21_V_per_m2": 8.96, "asymmetry": 0.12, "Vzz_axis": "towards a neighbouring Ge", "isotope": "17O", "quadrupole_coupling_size_MHz": 5.55, "highest_NQR_line_MHz": 1.66}, "O3": {"Vzz_1e21_V_per_m2": 9.41, "asymmetry": 0.03, "Vzz_axis": "towards a neighbouring Ge", "isotope": "17O", "quadrupole_coupling_size_MHz": 5.83, "highest_NQR_line_MHz": 1.75}, "O4": {"Vzz_1e21_V_per_m2": 9.68, "asymmetry": 0.19, "Vzz_axis": "towards a neighbouring Ge", "isotope": "17O", "quadrupole_coupling_size_MHz": 5.99, "highest_NQR_line_MHz": 1.79}, "O5": {"Vzz_1e21_V_per_m2": 11.5, "asymmetry": 0.16, "Vzz_axis": "along b", "isotope": "17O", "quadrupole_coupling_size_MHz": 7.11, "highest_NQR_line_MHz": 2.12}, "O6": {"Vzz_1e21_V_per_m2": 10.4, "asymmetry": 0.03, "Vzz_axis": "towards a neighbouring Ge", "isotope": "17O", "quadrupole_coupling_size_MHz": 6.42, "highest_NQR_line_MHz": 1.93}, "O7": {"Vzz_1e21_V_per_m2": 9.98, "asymmetry": 0.29, "Vzz_axis": "towards a neighbouring Ge", "isotope": "17O", "quadrupole_coupling_size_MHz": 6.18, "highest_NQR_line_MHz": 1.82}, "O8": {"Vzz_1e21_V_per_m2": 10.4, "asymmetry": 0.7, "Vzz_axis": "at 24° to its shortest bond (to Ge)", "isotope": "17O", "quadrupole_coupling_size_MHz": 6.46, "highest_NQR_line_MHz": 1.8}, "O9": {"Vzz_1e21_V_per_m2": 10.3, "asymmetry": 0.74, "Vzz_axis": "at 24° to its shortest bond (to Ge)", "isotope": "17O", "quadrupole_coupling_size_MHz": 6.38, "highest_NQR_line_MHz": 1.76}}}, "ground_state": {"method": "r²SCAN", "program": "dft", "energy_above_hull_meV_per_atom": 12, "magnetic_order": "none"}, "notes_on_the_results": {"notes": ["By Löwdin's projections, O5's p orbital along the axis of Vzz holds 1.51 electrons, and the two across it 1.80 each on average; O6's p orbital along the axis of Vzz holds 1.52 electrons, and the two across it 1.77 each on average; O8's p orbital along the axis of Vzz holds 1.52 electrons, and the two across it 1.79 each on average. These counts move charge from anions to cations, so they compare only between sites with like neighbours, and to about 0.03 electron. They can explain a change of tens of percent in a gradient, but no smaller one.", "Where the asymmetry is near 1, Vzz's sign and axis say little.", "The remaining notes are on the crystal's structure and ground state.", "The crystal lies 12 meV per atom above another structure of this formula, one from the Materials Project in space group I4_1/a."]}, "run_times": {"this_property": ["r²SCAN single point with electric field gradients (30 atoms, 96 k-points): 21 s on 16 vCPUs (Intel Xeon).", "r²SCAN single point (30 atoms, 96 k-points): 27 s on 16 vCPUs (AMD EPYC).", "Together these used 13 vCPU-minutes."]}}